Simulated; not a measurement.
{"formula": "AgIn4AlTe8", "space_group": "P-42m", "property": "relaxed structure and formation energy", "method": {"name": "r²SCAN+rVV10", "program": "dft"}, "notes": ["A learned potential took the relaxation's first steps, and DFT finished it. No distortion of lower symmetry was looked for, except any that an order of spins or orbitals brings, so the crystal may be unstable against one.", "The values with spin–orbit coupling rest on a further run, with no atom moved. All the others leave it out.", "The hull is built from a list of measured and predicted phases of these elements, in the same method. Most of those were relaxed by a learned potential and then loosely by DFT, which in a few left the potential's cell as it was.", "In our tests the cohesive energies of 22 transition metals missed by 0.4 eV per atom on average, and a compound carries its elements' errors in proportion.", "A label such as Te1 counts that element's sites, in the structure's order.", "The formation energy is relative to fcc Ag, fcc In, fcc Al and trigonal Te.", "Our list of phases has no other structure of this formula, so none was compared.", "r²SCAN+rVV10 puts Cu's and Ag's filled d levels too high, so such a compound's gap is typically 0.6 to 1.1 eV too narrow, and can close.", "With spin–orbit coupling a gap in r²SCAN+rVV10 is usually too narrow, so it needn't be nearer the real one than the gap without."], "structure": {"cell": {"a": 6.226, "c": 12.391}, "sites": [["Ag", "1a", 0, 0, 0], ["In", "4m", 0, 0.5, 0.2494], ["Al", "1b", 0.5, 0.5, 0.5], ["Te", "4n", 0.2373, 0.2373, 0.3963], ["Te", "4n", 0.2709, 0.2709, 0.8852]], "relaxed_in": "r²SCAN+rVV10", "before_relaxation": {"source": "a calculated one, made by putting other elements into a structure from the Materials Project or the Crystallography Open Database and relaxing it with the learned potential PET-OMat", "space_group": "P-42m", "cell": {"a": 6.335, "c": 12.714}, "sites": [["Ag", "1a", 0, 0, 0], ["In", "4m", 0, 0.5, 0.2525], ["Al", "1b", 0.5, 0.5, 0.5], ["Te", "4n", 0.2398, 0.2398, 0.3975], ["Te", "4n", 0.2655, 0.2655, 0.8804]]}}, "values": {"formation_energy_eV_per_atom": -0.412, "energy_above_hull_meV_per_atom": 8, "cohesive_energy_eV_per_atom": 3.09, "band_gap_eV": 0.8, "gap_is_direct": false, "least_direct_gap_eV": 0.84, "density_g_per_cm3": 5.58, "volume_Å3_per_atom": 34.31, "magnetic_order": "none", "formation_energy_with_spin_orbit_eV_per_atom": -0.407, "band_gap_with_spin_orbit_eV": 0.66, "least_direct_gap_with_spin_orbit_eV": 0.66, "dimensions_of_bonding": 3, "is_polar": false, "nearest_neighbours_Å": {"Al–Te": 2.65, "In–Te": 2.77, "Ag–Te": 2.78}, "neighbours": {"Ag": "4 Te at 2.78 Å [AgTe₄ tetrahedron, angles 105 to 118°]", "In": "4 Te (2 at 2.77 and 2 at 2.86 Å) [InTe₄ tetrahedron, angles 101 to 114°]", "Al": "4 Te at 2.65 Å [AlTe₄ tetrahedron, angles 104 to 122°]", "Te1": "1 Al at 2.65 Å and 2 In at 2.86 Å", "Te2": "2 In at 2.77 Å and 1 Ag at 2.78 Å"}, "lowest_mixture_of_other_formulas": [{"formula": "AgIn5Te8", "space_group": "C2", "share_of_atoms": 0.75, "formation_energy_eV_per_atom": -0.401, "structure_is_from": "the Materials Project"}, {"formula": "AgInAl4Te8", "space_group": "C2", "share_of_atoms": 0.25, "formation_energy_eV_per_atom": -0.478, "structure_is_from": "the Materials Project"}], "energy_above_that_mixture_meV_per_atom": 8}, "notes_on_the_results": {"notes": ["Through its 4 Te, Ag shares corners with 8 In. Through its 4 Te, In shares corners with 2 Ag, 4 In (In–Te–In 101 to 105°) and 2 Al. Through its 4 Te, Al shares corners with 8 In.", "No moments survive from a start with parallel spins.", "The band gap is indirect, from A to Γ. The least direct gap lies at Γ."], "on_the_method": {"known_error": "On compounds with a large volume per atom in our tests, it missed measured formation enthalpies by 0.06 eV per atom and volumes by 1.7% on average. Its competing phases and elements may have used any of our builds. Put on one zero, their energies agreed within 0.13 meV per atom in nine of ten, but about one magnetic run in fifty ended in another state."}}, "run_times": {"relaxation_and_ground_state": ["The learned potential PET-MAD, first guess at the structure, which DFT may not use (14 atoms): 12 s on 4 vCPUs (AMD EPYC).", "r²SCAN+rVV10 single point, 4 runs (14 atoms): from 16 s (32 k-points) to 34 s (128 k-points) on 4 vCPUs (AMD EPYC), summing to 1.7 min.", "r²SCAN+rVV10 relaxation (14 atoms, 75 k-points, 7 steps): 20 s on 16 vCPUs (AMD EPYC).", "r²SCAN+rVV10 single point with band energies, 2 runs (14 atoms, 72 k-points): 16 s (bands at 24 k-points) and 18 s (bands at 45 k-points) on 16 vCPUs (AMD EPYC).", "r²SCAN+rVV10+SOC single point with band energies, 2 runs (14 atoms, 32 k-points): 26 s (bands at 9 k-points) and 29 s (with a search for the band edges over many further k-points) on 16 vCPUs (AMD EPYC).", "Together these used 37 vCPU-minutes."]}}